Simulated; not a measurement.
{"formula": "K2SrNpTe4", "space_group": "P2/m", "property": "refractive index and optical absorption", "method": {"name": "r²SCAN+rVV10 by independent particles, moved to HSE06's gap, without excitons, local fields, phonons or spin–orbit coupling", "program": "dft", "known_error": "We have no test on magnets, and in our tests on 54 other crystals with direct gaps over 1.2 eV, it missed the refractive index measured below the gap by 3% on average."}, "notes": ["In a magnet one shift for all transitions is crude, and those within an ion's own shell, which colour many such crystals, are missing. With Np, spin–orbit coupling could lower the edge by anything from almost nothing to about 1.2 eV, and no value from this spectrum is corrected for that. If p, d or f levels of Np and Te form a band edge, spin–orbit coupling mixes them, which can brighten a weak or forbidden transition, though not one that parity forbids, and can shrink the spread between polarisations. r²SCAN+rVV10 misplaces the f levels of Np, so the transitions from or to them are unreliable.", "Spin–orbit coupling, which is left out, splits a partly filled f shell, and may change the gap and this spectrum markedly.", "The onsets share the error of HSE06's gap. We have no test on such magnets, and in our tests on four magnetic dioxides of actinides HSE06 missed the measured gap by 0.3 eV on average.", "The remaining notes are on the crystal's structure and ground state.", "A partly filled 5f shell has several states in r²SCAN, and a calculation can end in one that is up to 0.1 eV per atom above the lowest, with another gap and another ranking of the magnetic orders.", "The ground state's moments on neptunium are the spins alone, without the orbital moments that spin–orbit coupling brings. The real moments on neptunium, and their order, may be quite different, or they may vanish.", "r²SCAN+rVV10 can choose the wrong magnetic order, or give one to a crystal that really has none."], "caution": "The crystal's structure or ground state is in some doubt; see the notes after the results.", "values": {"refractive_index_at_long_wavelengths": 2.49, "electronic_permittivity": 6.18, "refractive_index_at_589_nm": 2.63, "refractive_index_at_589_nm_by_polarisation": {"along c": 2.51, "perpendicular to the bc plane": 2.54, "along b": 2.83}, "birefringence_at_long_wavelengths": 0.281, "birefringence_at_589_nm": 0.317, "abbe_number": null, "onset_of_direct_absorption_at_1_per_μm_eV": 1.43, "onset_above_band_gap_eV": 0.38, "onset_of_direct_absorption_at_10_per_μm_eV": 1.79, "direct_absorption_at_589_nm_per_μm": 14, "efficiency_of_an_ideal_solar_cell_0.5_μm_thick_by_direct_absorption_percent": 21.4}, "structure": {"cell": {"a": 8.133, "b": 4.605, "c": 8.406, "beta": 107.77}, "sites": [["K", "1a", 0, 0, 0], ["K", "1e", 0.5, 0.5, 0], ["Sr", "1f", 0, 0.5, 0.5], ["Np", "1g", 0.5, 0, 0.5], ["Te", "2m", 0.2617, 0, 0.7174], ["Te", "2n", 0.2785, 0.5, 0.288]], "relaxed_in": "r²SCAN+rVV10", "starting_structure": "a calculated one from the Alexandria database"}, "ground_state": {"method": "r²SCAN+rVV10", "program": "dft", "energy_above_hull_meV_per_atom": 43, "magnetic_order": "antiferromagnetic"}, "notes_on_the_results": {"notes": ["Every transition is moved up by 0.70 eV, which makes the least direct gap 1.41 eV, as in HSE06. The band gap in HSE06 is 1.06 eV, and without phonons nothing is absorbed between the two.", "The transition across r²SCAN+rVV10's least direct gap is forbidden or nearly so: its Kane energy 2|p|²/m is under 0.01 eV. The first transition at that point whose mean Kane energy is 1 eV or more lies 1.82 eV higher.", "Some polarisation reaches 1 per μm at 1.41 eV, and at 1.75 eV all of them do, a spread of 0.34 eV. The first polarisation lies along a and the last nearly perpendicular to the ab plane, 84° apart.", "Up to 8 eV, the mean ε₂, smoothed by 0.1 eV, has peaks of 3.3 at 1.9 eV, 5.4 at 4.2 eV and 7.3 at 7.1 eV.", "Light of 589 nm lies above the direct gap, so the index there is the real part of a complex one, which we haven't tested and which can change fast with the wavelength. The mean index doesn't rise from 656 nm to 486, where it is 2.67 and 2.28, so it has no Abbe number.", "Sunlight (AM1.5G) offers 45.4 mA/cm² above the band gap of 1.06 eV, of which a film 500 nm thick on a mirror, with no reflection at its front, absorbs 30.8 by direct transitions. With only the radiative loss of a perfect absorber with that gap, a film's efficiency would be 21.4%. With so indirect a gap a real film also absorbs with a phonon's help, as silicon does, and could be far more efficient.", "The remaining notes are on the crystal's structure and ground state.", "In r²SCAN+rVV10, a gap as narrow as this crystal's is often half the real one, or less."]}, "run_times": {"this_property": ["HSE06 single point with band energies, 2 runs (16 atoms, 18 k-points, bands at 9 k-points, spin-polarised): 11 min each on 32 vCPUs (AMD EPYC).", "PBEsol+U single point, 2 runs (16 atoms, 6 k-points, spin-polarised): 23 to 39 s each on 4 vCPUs.", "PBEsol+U search for the lowest filling of the orbitals (16 atoms, 6 k-points, spin-polarised, light settings): 3.4 min on 4 vCPUs (AMD EPYC).", "r²SCAN+rVV10 single point with independent-particle optics, 2 runs (16 atoms, 70 k-points, spin-polarised): 4.1 min (1 k-point for the optics, 62 empty bands) and 28 min (135 empty bands, k·p interpolation between the k-points) on 16 vCPUs.", "Together these used 21 vCPU-hours."]}}